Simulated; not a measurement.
{"formula": "ScCo6Si4", "space_group": "P-6m2", "property": "magnetic moments under pressure", "method": {"name": "r²SCAN, from cells of slightly less and more volume with the shape and atoms relaxed, at 0 K", "program": "dft", "known_error": "In our tests of r²SCAN on three strongly magnetic metals, the net moment's fall with pressure was within 12% of the measured one in two of them, but three times too small in YFe₂, and in 29 crystals whose d ln m/d ln V was 1 or more, another meta-GGA found no magnetic order in half, and typically differed by a factor of two in the rest."}, "notes": ["The remaining notes are on the crystal's structure and ground state.", "r²SCAN can give a metal moments that are too large, or that the real one lacks, and can choose the wrong order."], "caution": "Some of these results are doubtful; see the notes after them.", "structure": {"cell": {"a": 6.505, "c": 3.519}, "sites": [["Sc", "1a", 0, 0, 0], ["Co", "3j", 0.5345, 0.4655, 0], ["Co", "3k", 0.2036, 0.7964, 0.5], ["Si", "1c", "1/3", "2/3", 0], ["Si", "3k", 0.8034, 0.1966, 0.5]], "relaxed_in": "r²SCAN", "starting_structure": "a guess, made by putting other elements into another crystal's structure, and relaxing or resizing it with learned potentials"}, "values": {"log_moment_slope_with_log_volume": 7.68, "hydrostatic_bulk_modulus_GPa": 196}, "ground_state": {"method": "r²SCAN", "program": "dft", "energy_above_hull_meV_per_atom": 0, "magnetic_order": "ferrimagnetic"}, "notes_on_the_results": {"notes": ["With 2% less and more volume (steps of 0.02 in ln V), and the shape and atoms relaxed, in the same magnetic order, the pressure changes by +4.12 and −3.73 GPa, which is a bulk modulus of 196 GPa. Each 1% of volume changes a by 0.34% and c by 0.32%.", "The integral of the spin density's size, which is 0.27 μB per atom, changes by −15.22% when squeezed and by +15.50% when stretched, so d ln m/d ln V is 7.68. The net moment changes by −0.085 and +0.102 μB per formula unit.", "Its elastic constants didn't settle whether the structure is mechanically stable, and these results are for it with its symmetry kept."]}, "run_times": {"this_property": ["r²SCAN relaxation in a fixed cell, 6 runs (22 atoms, 384 k-points, spin-polarised): from 89 s (2 steps) to 2.9 min (3 steps) on 16 vCPUs (AMD EPYC), summing to 14 min."]}}